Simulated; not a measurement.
{"formula": "SnTe", "space_group": "Fm-3m", "property": "a calculation that gave no result", "of": {"calculation": "the phonons' Boltzmann equation", "settings": {"functional": "r2SCAN", "temperature": 300, "grain": 100}}, "method": {"name": "the phonons' Boltzmann equation, for the crystal as relaxed in r²SCAN+rVV10", "program": "dft"}, "notes": ["The remaining notes are on the crystal's structure and ground state.", "The ground state's two gaps alone don't show whether spin–orbit coupling has inverted the bands."], "caution": "The crystal's structure or ground state is in some doubt; see the notes after the results.", "structure": {"cell": {"a": 6.33}, "sites": [["Sn", "4a", 0, 0, 0], ["Te", "4b", 0.5, 0.5, 0.5]], "relaxed_in": "r²SCAN+rVV10", "starting_structure": "a measured one from the Crystallography Open Database"}, "ground_state": {"method": "r²SCAN+rVV10", "program": "dft", "energy_above_hull_meV_per_atom": 0, "magnetic_order": "none"}, "notes_on_the_results": {"notes": ["The conductivity isn't settled, since the fitted force constants miss the harmonic forces by 5.5%, where the limit is 5%. That is a failure of the fit, which can come of displacing a loosely held atom too far, and isn't a finding about the crystal.", "The remaining notes are on the crystal's structure and ground state.", "The ground state's bands, in r²SCAN+rVV10, touch or overlap only slightly, and that functional can close a real gap."]}, "run_times": {"this_calculation": ["Drawing of randomly displaced supercells: 1 s on 4 vCPUs (Intel Xeon).", "r²SCAN+rVV10 single point, 76 runs: from 10 s (18 atoms, 20 k-points) to 62 s (30 atoms, 3×3×3 k-mesh) on 16 vCPUs, summing to 28 min.", "phono3py, harmonic phonons, after a fit of force constants to given forces (2 atoms, 9,261 q-points): 4 s on 16 vCPUs (AMD EPYC).", "Together these used 7.5 vCPU-hours."]}}